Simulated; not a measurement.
{"formula": "RbLaF4", "space_group": "Pnma", "property": "spin–orbit splittings at the band edges", "method": {"name": "r²SCAN with spin–orbit coupling", "program": "dft", "known_error": "In our tests on 11 semiconductors with no atom heavier than tellurium, r²SCAN's split-off energies were typically 5% under the measured ones (in Carrier and Wei, arXiv:cond-mat/0403409), while its gaps are usually too narrow, and its spin splittings have had only one test against measurement (Sakano et al., arXiv:1205.3005)."}, "notes": ["The bands, and so the gap, were made self-consistent with spin–orbit coupling, with no atom moved.", "The crystal has an inversion, which with time reversal keeps every level twofold, so no band's spins are split.", "Coordinates of k are in the reciprocal axes of the conventional cell.", "The remaining notes are on the crystal's structure and ground state.", "The gap of a halide in r²SCAN is typically 25 to 35% too narrow, by our tests."], "values": {"r²SCAN_gap_without_the_coupling_eV": 7.12, "r²SCAN_gap_with_the_coupling_eV": 7.08, "valence_top_at": "near k = (0.42, 0.46, 0)", "conduction_bottom_at": "near k = (0, 0.46, 0.5)", "valence_spin_splitting_meV": 0, "valence_spin_splitting_coefficient_α_eV_Å": 0, "conduction_spin_splitting_meV": 0, "conduction_spin_splitting_coefficient_α_eV_Å": 0}, "structure": {"cell": {"a": 6.466, "b": 3.858, "c": 16.136}, "sites": [["Rb", "4c", 0.2237, 0.25, 0.2009], ["La", "4c", 0.2519, 0.25, 0.9413], ["F", "4c", 0.0957, 0.25, 0.8108], ["F", "4c", 0.1085, 0.25, 0.3692], ["F", "4c", 0.1344, 0.25, 0.5375], ["F", "4c", 0.4997, 0.25, 0.4436]], "relaxed_in": "r²SCAN", "starting_structure": "a measured one from the Crystallography Open Database"}, "ground_state": {"method": "r²SCAN", "program": "dft", "energy_above_hull_meV_per_atom": 0, "magnetic_order": "none"}, "notes_on_the_results": {"notes": ["Without the coupling, neither edge is a threefold level that lies clear of the other bands, so no split-off energy is given."]}, "run_times": {"this_property": ["r²SCAN+SOC single point with band energies (24 atoms, 24 k-points, with a search for the band edges over many further k-points): 25 s on 16 vCPUs (AMD EPYC)."]}}